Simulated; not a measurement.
{"formula": "HgS", "space_group": "F-43m", "property": "dilute substitutional solute", "of": {"solute": "Si"}, "method": {"name": "r²SCAN+rVV10 supercell, relaxed in a fixed cell and corrected for its strain", "program": "dft", "known_error": "In pure non-magnetic metals, plain r²SCAN missed 22 measured heats of solution by 0.13 eV on average and up to 0.5, 32 changes of volume by 0.6 Å³ and up to 3.8, with transition metals' the worst, and 18 bindings with a vacancy by 0.07 eV and up to 0.2, and all three heats at saturation were 0.3 to 0.7 eV too high; no compound was checked."}, "notes": ["One atom of Si took the place of one of Hg or S in a supercell of 54 atoms that repeats every 12.5 Å, and the atoms were relaxed in the fixed cell. Each of two unlike sites was calculated.", "The values leave out spin–orbit coupling.", "The remaining notes are on the crystal's structure and ground state.", "A real form can lie above another if it is made at high pressure or temperature. DFT can also misrank two forms, as r²SCAN puts rutile above anatase, and hcp Co above bcc."], "caution": "Some of these results are doubtful; see the notes after them.", "values": {"heat_of_solution_from_its_element_eV": null, "heat_of_solution_at_saturation_eV": null, "change_of_volume_Å3_per_solute_atom": null, "strongest_binding_with_a_neighbouring_vacancy_that_is_not_rare_at_that_chemical_potential_eV": null}, "structure": {"cell": {"a": 5.895}, "sites": [["Hg", "4a", 0, 0, 0], ["S", "4c", 0.25, 0.25, 0.25]], "relaxed_in": "r²SCAN+rVV10", "starting_structure": "a measured one from the Crystallography Open Database"}, "ground_state": {"method": "r²SCAN+rVV10", "program": "dft", "energy_above_hull_meV_per_atom": 42, "magnetic_order": "none"}, "notes_on_the_results": {"notes": ["With the Si on Hg, a check fails. It seems to shift the Fermi level of so small a supercell, which can make its energy far too high. With a lone vacancy of Hg, a check fails. It seems to shift the Fermi level of so small a supercell, which can make its energy far too high. So the numbers below are only as calculated, and none counts as a value.", "Its heat of solution on Hg is −0.26 eV, counted from Si (space group Fd-3m), so dissolving it gives off heat. That is for the growth of the host that favours the solute most, with a chemical potential, counted from the element at 0 K, of −0.40 eV for Hg, in equilibrium with elemental S. The heat would be 2.14 eV on S, in the growth that favours each. So those differences needn't be site preferences. The Si prefers the site of Hg to that of S by 2.80 eV where the host is grown poorest in Hg, and the site of Hg to that of S by 2.00 eV where it is poorest in S. At saturation the heat on Hg is 1.85 eV, with chemical potentials, counted from the elements at 0 K, of −1.71 eV for Si and 0.00 eV for Hg, in equilibrium with elemental Hg and solid Hg₄SiS₆ from the Materials Project. The higher the heat at saturation, the less dissolves.", "With the Si on Hg, relaxing moves the nearest atoms: 4 S by 0.38 Å inwards. The Si stays on the site, and as nearest neighbours has 4 S at 2.17 Å. By the cell's stress and the host's bulk modulus, each atom of Si would swell the crystal by 2.1 Å³, or 8% of a mean atom's volume. This state has no moments, and no run started with one on the solute.", "On S the Si would change the volume by +0.9 Å³, and has 4 Hg at 2.44 Å.", "Its binding energy with a vacancy of S at 2.55 Å is −0.04 eV, so they repel. There the Si, which is on Hg, hardly moves towards the empty site or away. With other neighbours it is 2.72 eV for Hg at 4.17 Å. Each is counted from the solute and the vacancy in cells of their own, with every cell corrected for its strain. A lone vacancy takes 1.51 eV on S and 1.91 eV on Hg, in the growth for which the heat of solution is given. A kind that takes over 0.3 eV more than the cheapest is rare, and its binding doesn't count.", "A vacancy of Hg at 4.17 Å gains 2.72 eV beside the Si, and alone takes only 1.91 eV in the growth for which the heat of solution is given. So by these energies, which have failed a check, the Si would make its own vacancy, and dissolve more cheaply than the heat of solution says, which is for the lone atom.", "No site between the atoms was calculated. Each cell was relaxed again after the Si, or a lone vacancy's neighbour, had been pushed 0.3 Å off its place, so that no symmetry could hold it. That lowered the cell's energy by 0.38 eV for the lone vacancy of S, and the results above are for that form. A lower form may still have been missed. Zero-point motion and the entropy of vibrations are left out.", "Only the neutral solute was calculated. The host's bands only touch or overlap slightly, so the real crystal may have a gap, and a charged solute may then cost less.", "The remaining notes are on the crystal's structure and ground state.", "The crystal lies 42 meV per atom above another structure of this formula, a measured one (COD 9012082) in space group P3_221.", "The ground state's bands, in r²SCAN+rVV10, touch or overlap only slightly, and that functional can close a real gap."]}, "run_times": {"this_property": ["Choice of a supercell: 2 s on 16 vCPUs (AMD EPYC).", "r²SCAN+rVV10 single point (2 atoms, 15×15×15 k-mesh): 8 s on 4 vCPUs (AMD EPYC).", "r²SCAN+rVV10 single point, 2 runs (2 atoms, 15×15×15 k-mesh): 6 s each on 4 vCPUs (AMD EPYC).", "r²SCAN+rVV10 single point, 8 runs (5×5×5 k-mesh): from 37 s to 3.7 min (both of those: 53 atoms) on 16 vCPUs (AMD EPYC), summing to 11 min.", "r²SCAN+rVV10 relaxation in a fixed cell, 18 runs (16 k-points): from 14 s (53 atoms, 5 steps) to 2.4 min (53 atoms, 9 steps) on 16 vCPUs (AMD EPYC), summing to 16 min.", "r²SCAN+rVV10 relaxation in a fixed cell (53 atoms, 16 k-points, 7 steps): 38 s on 16 vCPUs (AMD EPYC).", "Together these used 7.5 vCPU-hours.", "Its runs, timed or not, include those on the perfect crystal, but not any shared ones behind its elements' energies and its competing phases."]}}